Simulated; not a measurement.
{"formula": "Sr3CoNb2O9", "space_group": "C2/m", "property": "surface energy and band edges", "of": {"face": "(2 0 1)", "terminations": ["Sr3O3, with CoNb2O6 at 2.01 Å beneath it as cut", "CoNb2O6, with Sr3O3 at 2.01 Å beneath it as cut"]}, "method": {"name": "r²SCAN+U (U = 2.3 eV on Co) on a slab", "program": "dft", "known_error": "Magnets with a gap are untested, and on ten faces of other crystals ionisation energies were on average 0.8 eV too low in r²SCAN and 0.4 eV off in HSE06, and up to 1.7 and 1.1 too low. No slab in those tests had a U."}, "notes": ["The slab was started in the crystal's magnetic order, and no other was tried at the face.", "The band edges are the crystal's own, and leave out the face's states in the gap, which either side may hold.", "The moments are sizes, for each element's outermost atoms, however deep those lie. Each is within a sphere whose radius is about 0.4 of its atom's shortest bond, so a change in that bond at the face changes the value by that alone.", "The cut breaks 24.8 Sr–O (2.82 to 2.85 Å), 4.1 Nb–O (1.91 to 2.06 Å) and 2.1 Co–O (2.05 Å) bonds per nm², for the two new faces together.", "The slab's two sides differ, so its energy and stress are their means, and any pair of numbers is in the order of the terminations.", "In the slab's middle, the orbitals that have a U started from the crystal's own filling. Near its faces they went on from a thinner slab's, which had started from that too. The free atoms were slightly shaken. The outer ions' other fillings weren't searched, and one may lie lower.", "The slab is bare and stoichiometric. A learned potential (PET-OMat) chose its cut and starting positions, from which r²SCAN+U relaxed it, with its middle held. A reconstruction may have been missed.", "The remaining notes are on the crystal's structure and ground state.", "In our tests on oxides, the gap in r²SCAN with a U missed measured ones by 0.5 eV on average, and was about as often too wide as too narrow.", "r²SCAN+U can choose the wrong magnetic order, or give one to a crystal that really has none.", "With a U, an order of the d orbitals can distort a crystal far more than it really does."], "caution": "Some of these results are doubtful; see the notes after them.", "structure": {"cell": {"a": 9.822, "b": 5.665, "c": 6.966, "beta": 90.09}, "sites": [["Sr", "2a", 0, 0, 0], ["Sr", "4i", 0.3358, 0, 0.3347], ["Co", "2c", 0, 0, 0.5], ["Nb", "4i", 0.3326, 0, 0.8207], ["O", "2b", 0, 0.5, 0], ["O", "4e", 0.25, 0.25, 0], ["O", "4i", 0.1679, 0, 0.6758], ["O", "8j", 0.0854, 0.2553, 0.328]], "relaxed_in": "r²SCAN+U (U = 2.3 eV on Co)", "starting_structure": "a calculated one from the Alexandria database", "slab": {"atoms": 150, "thickness_A": 20.1, "surface_cell": {"a": 8.99, "b": 11.33, "gamma": 71.6}}}, "values": {"mean_surface_energy_J_per_m2": 1.2, "ionisation_energy_eV": [3.66, 5.35], "electron_affinity_eV": [1.33, 3.02], "filled_surface_states_above_valence_top_eV": 0.13, "mean_tensile_surface_stress_averaged_over_directions_N_per_m": 1.7, "outer_atoms_move_out_from_slab_middle_A": [{"O": 0.01, "Sr": -0.24}, {"Nb": -0.11, "O": {"least": -0.15, "greatest": 0.19}, "Co": -0.01}], "moment_within_spheres_of_topmost_atoms_μB": [{"Co": 2.58}, {"Co": 2.58}], "their_moment_within_spheres_in_the_crystal_μB": [{"Co": 2.61}, {"Co": 2.61}]}, "ground_state": {"method": "r²SCAN+U", "program": "dft", "energy_above_hull_meV_per_atom": 0, "magnetic_order": "antiferromagnetic"}, "notes_on_the_results": {"notes": ["Relaxed in a learned potential, the crystal itself gains a little by distorting, which may have lowered this surface energy by up to 0.08 J/m².", "A calculation of the band edges in HSE06 failed.", "Another cut of this face gives 1.08 J/m², as the mean of its two sides.", "The remaining notes are on the crystal's structure and ground state.", "The crystal's structure is within 0.1 Å of space group P-3m1.", "The crystal's relaxation began in space group P-3m1 with 15 atoms in the primitive cell, and didn't keep that symmetry."]}, "run_times": {"this_property": ["The learned potential PET-OMat, first guess at the structure, which DFT may not use (30 atoms): 11 s on 4 vCPUs (AMD EPYC).", "The learned potential PET-OMat, screening and relaxations of candidate slabs, 6 runs: from 7 s (at most 96 atoms) to 9.8 min (at most 96 atoms, 8 faces) on 16 vCPUs (AMD EPYC), summing to 27 min.", "r²SCAN+U relaxation in a fixed cell, 8 runs (spin-polarised): from 1.8 min (30 atoms, 60 k-points, 7 steps) to 20 min (90 atoms, 4 k-points, cell with vacuum, 9 steps) on 16 vCPUs, summing to 72 min.", "r²SCAN+U single point, 16 runs (spin-polarised): from 13 s (30 atoms, 36 k-points) to 51 min (90 atoms, 80 k-points, cell with vacuum) on 16 vCPUs, summing to 1.8 h.", "r²SCAN+U single point with band energies, 4 runs (spin-polarised): from 7 s (30 atoms, 18 k-points, bands at 1 k-point) to 18 min (150 atoms, 6 k-points, bands at 17 k-points, cell with vacuum) on 16 vCPUs, summing to 48 min.", "HSE06 single point with band energies (30 atoms, 18 k-points, bands at 4 k-points, spin-polarised): 2.7 min on 16 vCPUs (Intel Xeon).", "HSE06 single point, with its SCF unconverged (90 atoms, 4 k-points, spin-polarised, cell with vacuum): 15 min on 32 vCPUs (AMD EPYC).", "HSE06 single point, unfinished, 2 runs (90 atoms, 4 k-points, spin-polarised, cell with vacuum): 13 h each on 32 vCPUs (Intel Xeon).", "r²SCAN+U single point, with its SCF unconverged (90 atoms, 12 k-points, spin-polarised, cell with vacuum): 76 min on 16 vCPUs (Intel Xeon).", "r²SCAN+U single point, unfinished (90 atoms, 12 k-points, spin-polarised, cell with vacuum): 20 h on 32 vCPUs (Intel Xeon).", "Together these used 1538 vCPU-hours.", "These runs were for 5 cuts of its faces together."]}}